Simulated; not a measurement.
{"series": "Permittivity and gap: rutile TiO₂ with n times 1 Sr for Ti and 2 Ta for Ti, in the lowest arrangement found, stress-free", "what_changes": "the share", "about": "These values are gathered from the members' own records, and the series may have further members that aren't given here. A pair of members is compared in the methods that have both. The methods disagree on it if two put it in opposite orders, each by more than any stated margin, and it's otherwise too close to tell if one is within that margin. Signs are counted likewise. A percentage is null where the mean size is within the margin. Agreement between methods doesn't show that they're right.", "quantities": [{"quantity": "1000 over the mean static permittivity", "methods_and_checks": [{"for": ["n = 0"], "about": "DFT in VASP at 0 K, in small ordered cells, from structures that the learned potential PET-MAD proposed. Each functional has its own relaxations. A ferroelectric cell's permittivity is that of one frozen domain. So a dopant or strain that makes it more polar can lower it here, and yet raise it at room temperature, by bringing the Curie point nearer. No such permittivity has a check against measurements. Of the checks against measurements that bear on such cells, r²SCAN+rVV10 passed 1 and missed 2, as the members' records say. Undoped rutile TiO₂ is much too soft here. Its permittivity in r²SCAN+rVV10 is about 270 along a and 440 along c, against a measured 90 and 167 at room temperature, and 115 and 251 at 4 K (Samara and Peercy). So it probably turns polar too readily with strain or dopants. In PBEsol even the stress-free crystal distorts, by its vibration at (½, ½, ¼), which the real one doesn't."}, {"for": ["n = 1 in 16 formula units, Ti₁₃SrTa₂O₃₂", "n = 1 in 8 formula units, Ti₅SrTa₂O₁₆"], "about": "DFT in VASP at 0 K, in small ordered cells, from structures that the learned potential PET-MAD proposed. Each functional has its own relaxations. A ferroelectric cell's permittivity is that of one frozen domain. So a dopant or strain that makes it more polar can lower it here, and yet raise it at room temperature, by bringing the Curie point nearer. No such permittivity has a check against measurements. Of the checks against measurements that bear on such cells, r²SCAN+rVV10 passed 1 and missed 3, as the members' records say. It missed the check of changes with doping and alloying. A doped cell is one arrangement in one shape of cell, either of which can decide the sign of a change. Undoped rutile TiO₂ is much too soft here. Its permittivity in r²SCAN+rVV10 is about 270 along a and 440 along c, against a measured 90 and 167 at room temperature, and 115 and 251 at 4 K (Samara and Peercy). So it probably turns polar too readily with strain or dopants. In PBEsol even the stress-free crystal distorts, by its vibration at (½, ½, ¼), which the real one doesn't."}], "members": [{"member": "n = 0", "note": "Its own record lists a doubt.", "r²SCAN+rVV10": 3.1, "PBEsol": 2.1, "LDA": 4.1}, {"member": "n = 1 in 16 formula units, Ti₁₃SrTa₂O₃₂", "note": "As the cell repeats, its added Sr and Ta atoms form endless rows of sites under 4.7 Å apart. By formal charges, its ions' shifts give a polarisation in µC/cm² of 12 in r²SCAN+rVV10, 15.9 in PBEsol and 8.3 in the LDA. Its own record lists a doubt.", "r²SCAN+rVV10": 7.0, "PBEsol": 6.5, "LDA": 5.1}, {"member": "n = 1 in 8 formula units, Ti₅SrTa₂O₁₆", "note": "As the cell repeats, its added Ta and Sr atoms form an endless network of sites under 4.7 Å apart, with the arrangement that is lowest in r²SCAN+rVV10 and the LDA. As the cell repeats, its added Ta and Sr atoms form endless rows of sites under 4.7 Å apart, with the arrangement that is lowest in PBEsol. By formal charges, its ions' shifts give a polarisation in µC/cm² of 16.5 in r²SCAN+rVV10, 16 in PBEsol and 14.9 in the LDA. The rutile cell ends in another form in PBEsol than in r²SCAN+rVV10 and the LDA, so their values are for different structures, in which some distances differ by about 2.0 Å or more, even at one volume. Its own record lists a doubt.", "r²SCAN+rVV10": 12.6, "PBEsol": 29.9, "LDA": 13.6}], "agreement": {"margin": 0.4, "all methods": {"on_each_member's_sign": {"agree": 3, "disagree": 0}, "on_each_pair's_order": {"agree": 3, "disagree": 0}}, "PBEsol against r²SCAN+rVV10": {"on_each_member's_sign": {"agree": 3, "disagree": 0}, "on_each_pair's_order": {"agree": 3, "disagree": 0}, "mean_difference": 5.27, "mean_absolute_difference_as_percent_of_the_mean_size": 82.8, "mean_absolute_difference_in_changes_between_members_as_percent_of_their_mean_size": 192.6}, "LDA against r²SCAN+rVV10": {"on_each_member's_sign": {"agree": 3, "disagree": 0}, "on_each_pair's_order": {"agree": 3, "disagree": 0}, "mean_difference": 0.0333, "mean_absolute_difference_as_percent_of_the_mean_size": 17.2, "mean_absolute_difference_in_changes_between_members_as_percent_of_their_mean_size": 30.5}}}, {"quantity": "the permittivity between fields of ±1 MV/cm along the most polarisable axis", "methods_and_checks": [{"for": ["n = 0"], "about": "DFT in VASP at 0 K, in small ordered cells, from structures that the learned potential PET-MAD proposed. Each functional has its own relaxations. Of the checks against measurements that bear on such cells, r²SCAN+rVV10 passed none and missed 1, as the members' records say."}, {"for": ["n = 1 in 16 formula units, Ti₁₃SrTa₂O₃₂", "n = 1 in 8 formula units, Ti₅SrTa₂O₁₆"], "about": "DFT in VASP at 0 K, in small ordered cells, from structures that the learned potential PET-MAD proposed. Each functional has its own relaxations. Of the checks against measurements that bear on such cells, r²SCAN+rVV10 passed none and missed 1, as the members' records say. A doped cell is one arrangement in one shape of cell, either of which can decide the sign of a change."}], "members": [{"member": "n = 0", "note": "Its own record lists a doubt.", "r²SCAN+rVV10": 304.0, "PBEsol": 415.0, "LDA": 272.0}, {"member": "n = 1 in 16 formula units, Ti₁₃SrTa₂O₃₂", "note": "As the cell repeats, its added Sr and Ta atoms form endless rows of sites under 4.7 Å apart. Its own record lists a doubt.", "r²SCAN+rVV10": 281.0, "PBEsol": 246.0, "LDA": 260.0}, {"member": "n = 1 in 8 formula units, Ti₅SrTa₂O₁₆", "note": "As the cell repeats, its added Ta and Sr atoms form an endless network of sites under 4.7 Å apart, with the arrangement that is lowest in r²SCAN+rVV10 and the LDA. As the cell repeats, its added Ta and Sr atoms form endless rows of sites under 4.7 Å apart, with the arrangement that is lowest in PBEsol. The rutile cell ends in another form in PBEsol than in r²SCAN+rVV10 and the LDA, so their values are for different structures, in which some distances differ by about 2.0 Å or more, even at one volume. Its own record lists a doubt.", "r²SCAN+rVV10": 98.8, "PBEsol": 35.0, "LDA": 91.2}], "agreement": {"margin": 8.2, "all methods": {"on_each_member's_sign": {"agree": 3, "disagree": 0}, "on_each_pair's_order": {"agree": 3, "disagree": 0}}, "PBEsol against r²SCAN+rVV10": {"on_each_member's_sign": {"agree": 3, "disagree": 0}, "on_each_pair's_order": {"agree": 3, "disagree": 0}, "mean_difference": 4.07, "mean_absolute_difference_as_percent_of_the_mean_size": 30.7, "mean_absolute_difference_in_changes_between_members_as_percent_of_their_mean_size": 85.2}, "LDA against r²SCAN+rVV10": {"on_each_member's_sign": {"agree": 3, "disagree": 0}, "on_each_pair's_order": {"agree": 3, "disagree": 0}, "mean_difference": -20.2, "mean_absolute_difference_as_percent_of_the_mean_size": 8.9, "mean_absolute_difference_in_changes_between_members_as_percent_of_their_mean_size": 11.9}}}, {"quantity": "the gap, in eV", "methods_and_checks": [{"for": ["n = 0"], "about": "DFT in VASP at 0 K, in small ordered cells, from structures that the learned potential PET-MAD proposed. Each functional has its own relaxations, but for the hybrids and any G₀W₀, which are on the r²SCAN+rVV10 structures. Of the checks against measurements that bear on such cells, HSE06 passed 1 and missed none, as the members' records say."}, {"for": ["n = 1 in 16 formula units, Ti₁₃SrTa₂O₃₂", "n = 1 in 8 formula units, Ti₅SrTa₂O₁₆"], "about": "DFT in VASP at 0 K, in small ordered cells, from structures that the learned potential PET-MAD proposed. Each functional has its own relaxations, but for the hybrids and any G₀W₀, which are on the r²SCAN+rVV10 structures. Of the checks against measurements that bear on such cells, HSE06 passed 1 and missed none, as the members' records say. A doped cell is one arrangement in one shape of cell, either of which can decide the sign of a change."}], "members": [{"member": "n = 0", "note": "Its own record lists a doubt.", "r²SCAN+rVV10": 2.21, "PBEsol": 1.87, "LDA": 1.84, "HSE06": 3.4, "dielectric-dependent hybrid": 3.0, "G₀W₀": 3.56}, {"member": "n = 1 in 16 formula units, Ti₁₃SrTa₂O₃₂", "note": "As the cell repeats, its added Sr and Ta atoms form endless rows of sites under 4.7 Å apart. Its own record lists a doubt.", "r²SCAN+rVV10": 2.29, "PBEsol": 1.98, "LDA": 1.85, "HSE06": 3.47, "dielectric-dependent hybrid": 3.21}, {"member": "n = 1 in 8 formula units, Ti₅SrTa₂O₁₆", "note": "As the cell repeats, its added Ta and Sr atoms form an endless network of sites under 4.7 Å apart, with the arrangement that is lowest in r²SCAN+rVV10 and the LDA. As the cell repeats, its added Ta and Sr atoms form endless rows of sites under 4.7 Å apart, with the arrangement that is lowest in PBEsol. The rutile cell ends in another form in PBEsol than in r²SCAN+rVV10 and the LDA, so their values are for different structures, in which some distances differ by about 2.0 Å or more, even at one volume. Its own record lists a doubt.", "r²SCAN+rVV10": 2.54, "PBEsol": 2.59, "LDA": 2.07, "HSE06": 3.73, "dielectric-dependent hybrid": 3.69}], "agreement": {"margin": 0.02, "all methods": {"on_each_member's_sign": {"agree": 3, "disagree": 0}, "on_each_pair's_order": {"agree": 2, "disagree": 0, "too_close_to_tell": 1}}, "PBEsol against r²SCAN+rVV10": {"on_each_member's_sign": {"agree": 3, "disagree": 0}, "on_each_pair's_order": {"agree": 3, "disagree": 0}, "mean_difference": -0.2, "mean_absolute_difference_as_percent_of_the_mean_size": 9.9, "mean_absolute_difference_in_changes_between_members_as_percent_of_their_mean_size": 118.2}, "LDA against r²SCAN+rVV10": {"on_each_member's_sign": {"agree": 3, "disagree": 0}, "on_each_pair's_order": {"agree": 2, "disagree": 0, "too_close_to_tell": 1}, "mean_difference": -0.427, "mean_absolute_difference_as_percent_of_the_mean_size": 18.2, "mean_absolute_difference_in_changes_between_members_as_percent_of_their_mean_size": 30.3}, "HSE06 against r²SCAN+rVV10": {"on_each_member's_sign": {"agree": 3, "disagree": 0}, "on_each_pair's_order": {"agree": 3, "disagree": 0}, "mean_difference": 1.19, "mean_absolute_difference_as_percent_of_the_mean_size": 50.6, "mean_absolute_difference_in_changes_between_members_as_percent_of_their_mean_size": 3.0}, "dielectric-dependent hybrid against r²SCAN+rVV10": {"on_each_member's_sign": {"agree": 3, "disagree": 0}, "on_each_pair's_order": {"agree": 3, "disagree": 0}, "mean_difference": 0.953, "mean_absolute_difference_as_percent_of_the_mean_size": 40.6, "mean_absolute_difference_in_changes_between_members_as_percent_of_their_mean_size": 109.1}}}]}